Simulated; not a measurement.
{"formula": "Na2PdO2", "space_group": "Immm", "property": "point defect", "of": {"defect": "interstitial O"}, "method": {"name": "HSE06 supercell at one k-point, with the atoms held where r²SCAN left them after a search in PBEsol, and corrected for its size", "program": "VASP 6.6.1, with our DFT code for the band gap and the permittivities, and pydefect 0.10.1 for the correction"}, "notes": ["Charges from 0 to −2 were calculated, in a supercell of 60 atoms whose images lie 9.5 Å apart. There, at one mean-value k-point, away from Γ, VASP relaxed nine defect structures with PBEsol, and then, with r²SCAN, the best at each charge that the defect held. A relaxation stops, often at its first step in the second functional, once it is predicted to gain under 4 meV more in the first or 8 meV in the second, and that gain is counted. One that runs out of steps may have up to 50 meV left. The size correction (after Kumagai and Oba) uses a static permittivity of 5.4 to 10.6 by axis.", "Each charge's spin was chosen at a k-point that splits degenerate levels, and in PBEsol unless another came close there, so a higher one may be the true one. Only its likeliest places were calculated, so a lower one may have been missed. Only the nearest neighbours are listed, so longer bonds may be left out.", "In such a compound of Pd, HSE06's gap may be too wide as well as too narrow, and the levels' depths err with it.", "The remaining notes are on the crystal's structure and ground state.", "In our tests on compounds of Rh, Ir, Pd, Pt or Au with oxygen or a halogen, the gap in r²SCAN was typically 30 to 50% narrower than HSE06's, which may itself be too wide."], "structure": {"cell": {"a": 3.071, "b": 4.549, "c": 9.63}, "sites": [["Na", "4i", 0, 0, 0.3201], ["Pd", "2a", 0, 0, 0], ["O", "4j", 0.5, 0, 0.14]], "relaxed_in": "r²SCAN", "starting_structure": "a calculated one, made by putting other elements into a structure from the Materials Project or the Crystallography Open Database and relaxing it with the learned potential PET-OMat"}, "values": {"host_band_gap_eV": 3.11, "stable_charges": [0, -1], "further_charges_may_be_stable": true, "transition_levels": [{"charges": "0/-1", "above_valence_band_eV": 1.37, "below_conduction_band_eV": 1.74}]}, "ground_state": {"method": "r²SCAN", "program": "our DFT code", "energy_above_hull_meV_per_atom": 0, "magnetic_order": "none"}, "notes_on_the_results": {"notes": ["VASP then ran HSE06 on three of the defect's structures and on the perfect cell, with the atoms held. Those are the states that were stable in r²SCAN or might become so, and the hybrid hasn't tested any other charge. The valence-band top is the perfect cell's highest level, moved by r²SCAN's step from its k-point to the true top, and the gap of 3.1 eV is HSE06's by our DFT code.", "As the Fermi level rises through the gap, the defect's charge goes from 0 to −1. (0/−1) lies 1.37 eV above the valence-band top and 1.74 eV below the conduction-band bottom. No positive state was found to be stable in the gap.", "Counting from the valence-band top, the study from r²SCAN's energies, in the same gap, has (0/−1) at 1.67 eV.", "At a charge of −1, with one unpaired electron and 60% of the atoms' spin on one O, it has 4 Na at 2.21 Å and 2 Pd at 2.34 to 2.37 Å. At a charge of 0, it has 2 Pd at 2.19 Å and 4 Na at 2.24 Å.", "No run was made at a positive charge, since the search stops where PBEsol shows no level of the defect's own for more holes, so such a state isn't ruled out."], "on_the_method": {"known_error": "This sort of defect wasn't checked systematically, but donors' levels deeper than 0.1 eV were 0.3 eV from measured ones on average, and anion vacancies' 0.5 eV."}}, "run_times": {"this_property": ["Our DFT code, r²SCAN single point (5 atoms, 135 k-points): 7 s on 4 vCPUs (Intel Xeon).", "Our DFT code, HSE06 single point with band energies (5 atoms, 135 k-points, bands at 7 k-points): 34 s on 16 vCPUs (Intel Xeon).", "Our DFT code, r²SCAN single point with band energies (5 atoms, 384 k-points, bands at 4 k-points): 8 s on 4 vCPUs (Intel Xeon).", "Our DFT code, r²SCAN DFPT Γ-point phonons, permittivity and Born charges with their ground state (5 atoms, 240 k-points, further k-points of its own for the field's response): 12 s on 16 vCPUs (Intel Xeon).", "pydefect, finite-size charge corrections, 8 runs: 2 to 3 s each on 4 vCPUs, summing to 19 s.", "Its runs, timed or not, include those on the perfect crystal, and the semilocal search for the defect's structures."]}}